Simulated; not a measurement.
{"formula": "C5H5Cs", "space_group": "Pnma", "property": "lattice thermal conductivity", "of": {"temperature_K": 300}, "method": {"name": "the phonons' Boltzmann equation with three-phonon, four-phonon and isotope scattering, and wave-like tunnelling between branches, on forces from r²SCAN+rVV10", "program": "The DFT code, phono3py 4.13 and FourPhonon 1.3, with our own scripts for the force constants", "known_error": "In our tests near 300 K, some in PBEsol, crystals that were too anharmonic for this method or had imaginary modes came out at 0.3 to 4 times the measured value."}, "notes": ["Wavevectors q are in the reciprocal axes of the conventional cell.", "The remaining notes are on the crystal's structure and ground state.", "The gap in r²SCAN+rVV10 is typically 20 to 30% too narrow, by our tests."], "caution": "Some of these results are doubtful; see the notes after them.", "structure": {"cell": {"a": 11.371, "b": 8.57, "c": 5.498}, "sites": [["Cs", "4c", 0.138, 0.25, 0.0188], ["C", "4c", 0.4265, 0.25, 0.0635], ["C", "8d", 0.1026, 0.6165, 0.7011], ["C", "8d", 0.1498, 0.6675, 0.9252], ["H", "4c", 0.4588, 0.25, 0.8786], ["H", "8d", 0.0904, 0.4975, 0.6394], ["H", "8d", 0.1796, 0.5954, 0.075]], "relaxed_in": "r²SCAN+rVV10", "starting_structure": "a measured one from the Crystallography Open Database"}, "values": {"conductivity_W_per_m_K": null}, "ground_state": {"method": "r²SCAN+rVV10", "program": "dft", "energy_above_hull_meV_per_atom": 49, "magnetic_order": "none"}, "notes_on_the_results": {"notes": ["The conductivity isn't settled, since the calculation gives its phonons a mean width of 13.4% of their frequencies, which is too wide for the method, whose limit is 8%. That width may be the method's error, since the crystal has stiff bonds, with phonons up to 3215 cm⁻¹, and where such bonds swing, as in a molecular ion, this method can overstate four-phonon scattering. Without four-phonon scattering, whose calculated rates are unsure once they are so high, the mean width would be 3.3%. The fitted force constants give no imaginary phonon.", "Much of the heat would pass by tunnelling between modes, which this method overestimates in a crystal of weakly bound layers, chains or molecules. The solution itself came to 1.24 W/(m K), as a mean over directions. That and the figures below may be far off, and count as no values. In our tests, crystals that were too anharmonic mostly came out at 0.4 to 0.9 times their measured conductivities, but CuI at 4 times. The force constants were fitted to the forces in 36 randomly displaced supercells, with Born charges found by perturbation theory with r²SCAN.", "By direction, the solution came to 0.85 W/(m K) along a, 1.41 along b and 1.46 along c. The lowest isn't settled, since much of it is tunnelling between modes, which this method overestimates across weakly bound layers or chains. The middle principal value, 1.41, may be too high, since 76% of it is tunnelling between modes, which this method overestimates across weakly bound chains or molecules.", "The heat capacity is 1.36 MJ/(m³ K). In displacements as large as classical thermal motion's, the cubic forces are 13% of the harmonic ones. The strongest bonds set that figure, which says little of a loosely held atom. Over all the modes, most of which carry little heat, the phonons' widths are on average 13.4% of their frequencies, and would be 3.3% without four-phonon scattering. Four-phonon collisions make 24% of the scattering of those that carry the heat.", "Half of the heat is carried by phonons below 29 cm⁻¹, and nine tenths below 79, in a spectrum that reaches 3215 and whose widest gap runs from 1463 to 3148. Half is carried by free paths of over 5.6 nm, in modes that hold 1.9% of the heat capacity. Half is carried by phonons that are faster than 1.3 km/s, and half by those that live longer than 5.5 ps. These medians follow whichever modes still carry the heat, so more scattering can raise them.", "By frequency, 20% of the heat is carried below 20 cm⁻¹, and from there, in steps of 10 cm⁻¹, the shares are 32, 12, 4, 3, 10, 9, 4 and 2%, with 4% above 100. By branch, counted from the lowest at each wavevector, the first 6 carry 18, 16, 16, 5, 9 and 3%, and the other 126 together 33%.", "These are the 8 modes with the largest shares of the heat on this mesh of 105 wavevectors, each with its number of equivalent wavevectors, its frequency, speed and lifetime, and their joint share: branch 3 at q = (0, 0, 1/7), ×2, 23 cm⁻¹, 2.5 km/s, 17 ps, 6.3%; branch 3 at q = (0, 1/5, 0), ×2, 24 cm⁻¹, 1.9 km/s, 18 ps, 3.5%; branch 2 at q = (0, 1/5, 0), ×2, 11 cm⁻¹, 1.2 km/s, 42 ps, 3.3%; branch 3 at q = (0, 1/5, 1/7), ×4, 27 cm⁻¹, 1.8 km/s, 8.6 ps, 2.9%; branch 5 at q = (1/3, 1/5, 0), ×4, 33 cm⁻¹, 1.9 km/s, 7.2 ps, 2.8%; branch 1 at q = (1/3, 1/5, 1/7), ×8, 22 cm⁻¹, 1.3 km/s, 8.5 ps, 2.8%; branch 2 at q = (0, 0, 1/7), ×2, 14 cm⁻¹, 1.5 km/s, 19 ps, 2.7%; branch 1 at q = (1/3, 0, 1/7), ×4, 15 cm⁻¹, 1.4 km/s, 13 ps, 2.6%. The modes nearest Γ also stand for the longer waves that the mesh misses, so their shares, and those of the lowest frequencies, depend on the mesh. The four-phonon rates are sampled at random, so the lifetime and share of a mode that is scattered mostly that way can be far off.", "It would be 17% higher without four-phonon scattering, the same with one isotope of each element, and the same by relaxation times, which treat every collision as resisting the flow. Tunnelling between modes gives 64% of it, or 0.80 W/(m K), which is left out of the shares of the heat above. Our own correction for the longest sound waves, which phono3py's mesh samples poorly, gives 6% of the conductivity. In grains of 100 nm, whose walls scatter every phonon, it is 1.19 W/(m K), or 96% as much. That includes 0.80 W/(m K) of tunnelling, which was calculated again with the walls' scattering added to the modes' widths. Of the heat in those grains, tunnelling aside, half is carried below 33 cm⁻¹ and nine tenths below 80, and the lowest three branches carry 46%. Tunnelling isn't calculated again for the mean values without four-phonon scattering and with one isotope of each element, but is held at 0.80 W/(m K).", "By the fitted force constants, the lowest optical mode at Γ is 29 cm⁻¹, moving the atoms mostly along a, with 75% of its kinetic energy on Cs and 23% on C; and the lowest mode of the waves that double the cell, at q = (1/2, 0, 0), is 20 cm⁻¹, moving the atoms mostly along b, with 74% of its kinetic energy on Cs and 24% on C. Under 40 cm⁻¹ the fit can be off by tens of cm⁻¹, and can hide a weak instability. A mode can be low because its atoms are heavy, so these shares needn't show which atom is held most loosely.", "At 300 K its phonons are strongly damped. Heat then also shifts their frequencies, which is left out, and can change the value by a third or more. The widths and the four-phonon share may be too high, and the conductivity too low, since the crystal has stiff bonds, with phonons up to 3215 cm⁻¹, and where such bonds swing, as in a molecular ion, this method can overstate four-phonon scattering. Hydrogen's zero-point motion is large, and its effect on the force constants is left out. In our test, r²SCAN gave LiH 1.5 times its measured conductivity, and NaH 3 times a pressed pellet's.", "In its harmonic spectrum, by frozen waves, a mode at Γ or on the zone's boundary is too soft, beside the calculation's noise, to be sure of its frequency or that it's real.", "The remaining notes are on the crystal's structure and ground state.", "Its volume ends 7% smaller than in the measured structure from which it began. The calculation leaves out thermal and zero-point expansion."]}, "run_times": {"this_property": ["Drawing of randomly displaced supercells: 3 s on 4 vCPUs (AMD EPYC).", "r²SCAN+rVV10 single point, 40 runs: from 12 s (132 atoms, 6 k-points) to 45 s (220 atoms, 2×2×2 k-mesh) on 16 vCPUs (AMD EPYC), summing to 14 min.", "r²SCAN DFPT permittivity and Born charges with their ground state (44 atoms, 24 k-points, further k-points of its own for the field's response): 18 s on 16 vCPUs (AMD EPYC).", "phono3py and FourPhonon, phonon Boltzmann transport with three-phonon scattering and randomly sampled four-phonon processes, after a fit of force constants to given forces (44 atoms, 105 three-phonon q-points): 10 min on 16 vCPUs (AMD EPYC).", "Together these used 6.6 vCPU-hours."]}}